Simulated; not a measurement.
{"formula": "Y6AgGe2S14", "space_group": "P1", "property": "relaxed structure and formation energy", "method": {"name": "r²SCAN", "program": "dft", "known_error": "On compounds other than oxides and halides in our tests, it missed measured formation enthalpies by 0.06 eV per atom and volumes by 1.6% on average. Its competing phases and elements may have used any of our builds. Put on one zero, their energies agreed within 0.13 meV per atom in nine of ten, but about one magnetic run in fifty ended in another state."}, "notes": ["A learned potential took the relaxation's first steps, and DFT finished it. No distortion of lower symmetry was looked for, except any that an order of spins or orbitals brings, so the crystal may be unstable against one.", "The hull is built from a list of measured and predicted phases of these elements, in the same method. Most of those were relaxed by a learned potential and then loosely by DFT, which in a few left the potential's cell as it was.", "In our tests the cohesive energies of 22 transition metals missed by 0.4 eV per atom on average, and a compound carries its elements' errors in proportion.", "A label such as Y1 counts that element's sites, in the structure's order.", "Its gap is called direct or indirect in the zone of the magnetic cell, which is twice as large as the crystal's primitive cell and folds its bands.", "r²SCAN can choose the wrong magnetic order, or give one to a crystal that really has none."], "caution": "Some of these results are doubtful; see the notes after them.", "values": {"formation_energy_eV_per_atom": -1.665, "energy_above_hull_meV_per_atom": 24, "cohesive_energy_eV_per_atom": 5.0, "band_gap_eV": 0.3, "gap_is_direct": false, "least_direct_gap_eV": 0.33, "density_g_per_cm3": 4.2, "volume_Å3_per_atom": 21.21, "magnetic_order": "antiferromagnetic", "kind_of_order_is_decided_in_this_method": true, "net_moment_μB_per_formula_unit": 0.0, "dimensions_of_bonding": 3, "is_polar": true, "nearest_neighbours_Å": {"Ge–S": 2.19, "Ag–S": 2.56, "Y–S": 2.7}, "neighbours": {"Ag": "6 S at 2.56 to 2.80 Å and 3 Y (2 at 3.30 and 1 at 3.35 Å) [AgS₆ octahedron, angles 85 to 95°]", "Y1, Y2 and Y3": "8 S at 2.70 to 3.30 Å", "Y4, Y5 and Y6": "8 S at 2.71 to 3.32 Å and 1 Ag at 3.30 to 3.35 Å", "Ge1 and Ge2": "4 S at 2.19 to 2.23 Å [GeS₄ tetrahedron, angles 102 to 116°]", "S1, S2, S3, S7, S8, S9, S10 and S14": "1 Ge at 2.19 to 2.23 Å and 3 Y at 2.79 to 3.06 Å", "S4, S5 and S12": "1 Ag at 2.56 to 2.57 Å and 4 Y (3 at 2.74 to 2.83 and 1 at 3.23 to 3.32 Å)", "S6 and S11": "4 Y (3 at 2.70 to 2.79 and 1 at 3.25 to 3.30 Å) and 1 Ag at 2.78 to 2.80 Å", "S13": "1 Ag at 2.58 Å and 4 Y at 2.77 to 3.19 Å"}, "shortest_distances_of_other_pairs_Å": {"Y–Ge": 3.6}, "lowest_mixture_of_other_formulas": [{"formula": "Y2S3", "space_group": "Ia-3", "share_of_atoms": 0.652, "formation_energy_eV_per_atom": -2.408, "structure_is_by_analogy": true}, {"formula": "GeS2", "space_group": "P2_1/c", "share_of_atoms": 0.196, "formation_energy_eV_per_atom": -0.402, "structure_is_from": "the Materials Project"}, {"formula": "Ag2GeS3", "space_group": "Cc", "share_of_atoms": 0.13, "formation_energy_eV_per_atom": -0.301, "structure_is_from": "our own calculations"}, {"formula": "S", "share_of_atoms": 0.022}], "energy_above_that_mixture_meV_per_atom": 24}, "measured": ["Measured on Ag0.5Y3GeS7 (alloy, hexagonal, P63): density 4.24 g/cm³ (calculated from X-ray cell, X-ray diffraction)."], "structure": {"cell": {"a": 5.81, "b": 9.755, "c": 9.868, "alpha": 60.74, "beta": 89.52, "gamma": 89.94}, "sites": [["Ag", "1a", 0, 0, 0], ["Y", "1a", 0.2899, 0.6461, 0.1331], ["Y", "1a", 0.2934, 0.1322, 0.219], ["Y", "1a", 0.2959, 0.2247, 0.6342], ["Y", "1a", 0.7895, 0.3577, 0.8617], ["Y", "1a", 0.7907, 0.8687, 0.7747], ["Y", "1a", 0.7949, 0.7736, 0.3613], ["Ge", "1a", 0.3698, 0.6699, 0.6651], ["Ge", "1a", 0.876, 0.3319, 0.3313], ["S", "1a", 0.0352, 0.4809, 0.4182], ["S", "1a", 0.0361, 0.0973, 0.4743], ["S", "1a", 0.0364, 0.4204, 0.098], ["S", "1a", 0.2395, 0.2525, 0.8964], ["S", "1a", 0.2399, 0.9029, 0.8441], ["S", "1a", 0.2553, 0.8354, 0.2686], ["S", "1a", 0.4995, 0.3366, 0.3256], ["S", "1a", 0.5268, 0.5812, 0.8986], ["S", "1a", 0.5319, 0.5182, 0.5818], ["S", "1a", 0.5319, 0.9047, 0.5221], ["S", "1a", 0.7441, 0.1652, 0.7287], ["S", "1a", 0.7587, 0.0959, 0.1561], ["S", "1a", 0.7621, 0.7456, 0.0959], ["S", "1a", 0.9937, 0.6654, 0.6683]], "relaxed_in": "r²SCAN", "before_relaxation": {"source": "a calculated one from the Materials Project", "space_group": "P3", "cell": {"a": 9.879, "c": 5.802}, "sites": [["Ag", "1a", 0, 0, 0], ["Y", "3d", 0.1345, 0.357, 0.7823], ["Y", "3d", 0.3574, 0.2215, 0.2822], ["Ge", "1b", "1/3", "2/3", 0.3582], ["Ge", "1c", "2/3", "1/3", 0.8641], ["S", "1b", "1/3", "2/3", 0.9786], ["S", "1c", "2/3", "1/3", 0.4848], ["S", "3d", 0.0973, 0.5782, 0.5216], ["S", "3d", 0.1031, 0.2624, 0.2406], ["S", "3d", 0.262, 0.1617, 0.7455], ["S", "3d", 0.5205, 0.0974, 0.0266]]}}, "notes_on_the_results": {"notes": ["The crystal's relaxation began in space group P3 with 23 atoms in the primitive cell, and didn't keep that symmetry.", "Through its 6 S, Ag shares faces with 6 Y, and corners with 6 Y. Through its 8 S, each Y shares faces with 1 Ag and 2 Y, edges with 4 Y and 1 Ge, and corners with 1 Ag, 6 Y and 2 Ge. Through its 4 S, each Ge shares edges with 3 Y, and corners with 6 Y.", "The formation energy is relative to fcc Ag, hcp Y (ferromagnetic in r²SCAN, unlike the real metal; the moments lower that metal by about 40 meV per Y atom), diamond Ge and orthorhombic S₈.", "The Y₂S₃ in the mixture lies 9 meV per atom below a measured form, which is in space group P2_1/m (COD 4030479).", "Another structure of this formula, one from the Materials Project in space group P3, lies 2 meV per atom above the crystal, which counts as a tie, and has nearly the same volume.", "The starting structure's symmetry leaves electrons in a partly filled degenerate level, so strains that split it were tried too, and led to this state.", "In r²SCAN, a gap as narrow as this crystal's is often half the real one, or less."]}, "run_times": {"relaxation_and_ground_state": ["The learned potential PET-MAD, first guess at the structure, which DFT may not use (23 atoms): 17 s on 4 vCPUs (AMD EPYC).", "r²SCAN single point (23 atoms, 24 k-points, spin-polarised): 30 s on 4 vCPUs (AMD EPYC).", "r²SCAN single point, 25 runs: from 9 s (23 atoms, 72 k-points, light settings) to 3.4 min (92 atoms, 75 k-points, spin-polarised) on 16 vCPUs (AMD EPYC), summing to 21 min.", "r²SCAN relaxation, 3 runs (23 atoms, spin-polarised): from 52 s (112 k-points, 7 steps) to 2.9 min (96 k-points, 9 steps) on 16 vCPUs (AMD EPYC), summing to 4.7 min.", "r²SCAN single point with band energies, 3 runs (46 atoms, 48 k-points, spin-polarised): from 2.3 min (bands at 15 k-points) to 3.9 min (bands at 82 k-points) on 16 vCPUs (AMD EPYC), summing to 9.3 min.", "Together these used 9.3 vCPU-hours."]}}